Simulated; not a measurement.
{"formula": "NpB2C", "space_group": "R-3m", "property": "plasma frequency and Fermi velocity", "method": {"name": "r²SCAN", "program": "The DFT code and BoltzTraP2 26.3.1", "known_error": "In our tests on 28 metals, its plasma frequencies missed the measured ones by 13% in the median and were mostly too high, most of all in the magnets Fe and FeSn, at 1.7 and 2.6 times the measured."}, "notes": ["BoltzTraP2 interpolated the bands from 590 irreducible k-points. The sums over the Fermi surface are at 300 K, without spin–orbit coupling, averaged over magnetic domains. The plasma frequency is Drude's, unscreened. All electrons are taken to have one mean free path λ, which isn't calculated. Correlations that make electrons heavier are left out.", "In reality an actinide's 5f bands are much changed by spin–orbit coupling and by correlation, which are left out, so these figures are only a rough guide wherever those bands reach the Fermi level.", "These are the figures of the magnetic order that is given, and can change much with that order.", "The remaining notes are on the crystal's structure and ground state.", "A partly filled 5f shell has several states in r²SCAN, and a calculation can end in one that is up to 0.1 eV per atom above the lowest, with another gap and another ranking of the magnetic orders. In our tests, r²SCAN's volumes for metals with moments on uranium, plutonium or americium ran from 6% too small to 15% too large.", "The ground state's moments on neptunium are the spins alone, without the orbital moments that spin–orbit coupling brings. The real moments on neptunium, and their order, may be quite different, and in many such metals they vanish.", "DFT can miss strong correlation in the 5f bands of neptunium, so the real states at the Fermi level may be quite different.", "r²SCAN can give a metal moments that are too large, or that the real one lacks, and can choose the wrong order."], "caution": "The crystal's structure or ground state is in some doubt; see the notes after the results.", "values": {"plasma_frequency_eV": 1.63, "rms_fermi_velocity_1e5_m_per_s": 1.9, "resistivity_times_mean_free_path_1e-16_ohm_m2": 38.6, "lowest_plasma_frequency_eV": 1.14, "highest_plasma_frequency_eV": 1.83, "resistivity_times_mean_free_path_along_best_axis_1e-16_ohm_m2": 32.2, "resistivity_times_mean_free_path_along_worst_axis_1e-16_ohm_m2": 63.9}, "structure": {"cell": {"a": 6.566, "c": 10.968}, "sites": [["Np", "3a", 0, 0, 0], ["Np", "6c", 0, 0, 0.3133], ["B", "18g", 0.2739, 0, 0.5], ["C", "9d", 0.5, 0, 0.5]], "relaxed_in": "r²SCAN", "starting_structure": "a calculated one from the Materials Project"}, "ground_state": {"method": "r²SCAN", "program": "dft", "energy_above_hull_meV_per_atom": 0, "magnetic_order": "antiferromagnetic"}, "notes_on_the_results": {"notes": ["The plasma frequency is 1.83 eV in the ab plane and 1.14 along c, with a root mean square of 1.63. On their own k-mesh, these sums have 0.32 states per eV and atom at the Fermi level.", "The resistivity times λ is 32.2 × 10⁻¹⁶ Ω m² in the ab plane and 63.9 along c, with a harmonic mean of 38.6.", "The remaining notes are on the crystal's structure and ground state.", "In its magnetic order, a distortion shifts atoms by up to 0.02 Å, which is averaged out in the structure that is given."]}, "run_times": {"this_property": ["r²SCAN single point with band energies, 6 runs (24 atoms, 320 k-points, spin-polarised): from 1.7 min (bands at 84 k-points) to 3.1 min (bands at 295 k-points) on 16 vCPUs (AMD EPYC), summing to 13 min.", "BoltzTraP2, band interpolation and Boltzmann transport, 3 runs (24 atoms, 18 bands): from 3 s (84 irreducible k-points) to 4 s (590 irreducible k-points) on 4 vCPUs (AMD EPYC), summing to 10 s.", "Together these used 3.5 vCPU-hours."]}}